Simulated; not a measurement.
{"formula": "CrPuO3", "space_group": "Pnma", "property": "electric field gradients and quadrupole couplings", "method": {"name": "r²SCAN+U (U = 1 eV on Cr and 1 eV on Pu)", "program": "dft", "known_error": "In our tests on 74 crystals, none a known magnet or with a U, 83 quadrupole couplings lay typically 10% from the measured ones, but small ones can be far off, and in four salts with nearly degenerate d orbitals Fe's Mössbauer splittings were mostly 1.6 to 3 times too large."}, "notes": ["The gradients are for atoms at rest. Vzz is the tensor's principal value of largest size. A coupling is the size of eQVzz/h, for the isotope's tabulated quadrupole moment Q (Stone, IAEA, INDC(NDS)-0833, 2021). A site's number counts its element's sites in the structure's order.", "Spin–orbit coupling is left out, which can move the gradients at and beside Pu. In our tests it moved some heavy elements' by next to nothing, and Bi's in Bi₂Se₃ by over half.", "The gradients are those of the magnetic state, whose order, uneven filling of the orbitals or slight distortion can give a site a gradient or an asymmetry that the structure's symmetry forbids. Where it makes a site's atoms differ, the largest is given. An NQR line leaves out the hyperfine field of that order, which would split it.", "The remaining notes are on the crystal's structure and ground state.", "In our tests on oxides, the gap in r²SCAN with a U missed measured ones by 0.5 eV on average, and was about as often too wide as too narrow.", "With spin–orbit coupling a gap in r²SCAN+U is usually too narrow, so it needn't be nearer the real one than the gap without.", "r²SCAN+U can choose the wrong magnetic order, or give one to a crystal that really has none."], "caution": "Some of these results are doubtful; see the notes after them.", "values": {"sites": {"Cr": {"Vzz_1e21_V_per_m2": -0.85, "asymmetry": 0.25, "isotope": "53Cr", "quadrupole_coupling_size_MHz": 3.1, "highest_NQR_line_MHz": 1.56}, "Pu": {"Vzz_1e21_V_per_m2": null}, "O1": {"Vzz_1e21_V_per_m2": 4.19, "asymmetry": 0.13, "Vzz_axis": "along b (towards a neighbouring Cr)", "isotope": "17O", "quadrupole_coupling_size_MHz": 2.6, "highest_NQR_line_MHz": 0.776}, "O2": {"Vzz_1e21_V_per_m2": 4.11, "asymmetry": 0.43, "isotope": "17O", "quadrupole_coupling_size_MHz": 2.54, "highest_NQR_line_MHz": 0.738}}}, "structure": {"cell": {"a": 5.473, "b": 7.703, "c": 5.454}, "sites": [["Cr", "4a", 0, 0, 0], ["Pu", "4c", 0.0335, 0.25, 0.4963], ["O", "4c", 0.4852, 0.25, 0.572], ["O", "8d", 0.2035, 0.5358, 0.7034]], "relaxed_in": "r²SCAN+U (U = 1 eV on Cr and 1 eV on Pu)", "starting_structure": "a calculated one from the Open Quantum Materials Database"}, "ground_state": {"method": "r²SCAN+U", "program": "dft", "energy_above_hull_meV_per_atom": 0, "magnetic_order": "antiferromagnetic"}, "notes_on_the_results": {"notes": ["In 10²¹ V/m², Vzz comes out as −40.2 (asymmetry 0.84) at Pu. That isn't given as a value, since the f shell may be partly filled, and this calculation can't be relied on for which of its orbitals are filled.", "By Löwdin's projections, O1's p orbital along the axis of Vzz holds 1.60 electrons, and the two across it 1.69 each on average; O2's p orbital along the axis of Vzz holds 1.60 electrons, and the two across it 1.68 each on average. These counts move charge from anions to cations, so they compare only between sites with like neighbours, and to about 0.03 electron. In our tests an imbalance of under 0.2 electron followed the gradient poorly.", "Where the asymmetry is near 1, Vzz's sign and axis say little.", "The remaining notes are on the crystal's structure and ground state.", "The lowest calculated mixture of competing phases rests on the fitted energy of Cr, with which that metal's compounds are usually off by 0.1 eV for each of its atoms, and seldom by over 0.3. Alloys and other metal-rich compounds of Cr are left out in r²SCAN+U, and one of them might lower the mixture.", "The ground state's moments on plutonium are the spins alone, without the orbital moments that spin–orbit coupling brings. The real moments on plutonium, and their order, may be quite different, or they may vanish.", "In rougher runs, whose k-points may differ, another magnetic order has nearly the lowest one's energy, and a gap in r²SCAN+U that is about 0.3 eV narrower.", "In its magnetic order, a distortion shifts atoms by up to 0.01 Å, which is averaged out in the structure that is given.", "The electrons with a U may settle in several states, and this is the lowest that a search found in this cell."]}, "run_times": {"this_property": ["r²SCAN+U single point with electric field gradients (20 atoms, 200 k-points, spin-polarised): 97 s on 16 vCPUs (AMD EPYC).", "r²SCAN+U single point (20 atoms, 200 k-points, spin-polarised): 1.9 min on 16 vCPUs (AMD EPYC).", "Together these used 56 vCPU-minutes."]}}